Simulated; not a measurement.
{"formula": "La3CoIn", "space_group": "P6_3/mmc", "property": "Bader charges", "method": {"name": "r²SCAN, with Bader's analysis of the density", "program": "our DFT code", "known_error": "In our tests on over 100 crystals, our DFT code's and VASP's mean charges of an element differed by 0.01 e in the median, and by about 0.3 e at most, in perchlorates, where our DFT code's match a calculation with all the electrons."}, "notes": ["A Bader charge is not an oxidation state: in a salt it's usually smaller, and in an alloy it also counts how the atoms share the space.", "Our own script averages the atoms' charges, and gives any maximum of the density on a bond between two like atoms of a non-metal or metalloid to those atoms.", "Electrons between the atoms, as in an electride, count as an atom's unless the density has a maximum there.", "The remaining notes are on the crystal's structure and ground state.", "r²SCAN puts the magnetic metals Cr, Fe and Co too low in energy beside many of their compounds, so one that has been made can seem unstable, most of all where that element is among its competing phases."], "caution": "The crystal's structure or ground state is in some doubt; see the notes after the results.", "structure": {"cell": {"a": 7.614, "c": 5.677}, "sites": [["La", "6h", 0.8217, 0.6434, 0.25], ["Co", "2a", 0, 0, 0], ["In", "2c", "1/3", "2/3", 0.25]], "relaxed_in": "r²SCAN", "starting_structure": "a guess, made by putting other elements into another crystal's structure, and relaxing or resizing it with learned potentials"}, "values": {"mean_charges_e": {"La": 0.97, "Co": -1.18, "In": -1.71}, "mean_basin_volumes_Å3": {"La": 26.6, "Co": 19.5, "In": 43.1}}, "ground_state": {"method": "r²SCAN", "program": "our DFT code", "energy_above_hull_meV_per_atom": 1, "magnetic_order": "none"}, "notes_on_the_results": {"notes": ["The remaining notes are on the crystal's structure and ground state.", "Learned potentials relaxed some other structures of this formula and put them higher, and DFT didn't calculate them, so one may still be lower."]}, "run_times": {"this_property": ["Our DFT code, r²SCAN single point with Bader charges (10 atoms, 441 k-points): 42 s on 4 vCPUs (AMD EPYC)."]}}